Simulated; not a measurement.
{"fragment": "SiH2Cl", "formula": "SiH2Cl", "covered_by": "iPr-dad*, 1 in the cell, or 0.6 a nm²", "abbreviations": {"iPr-dad": "1,4-diisopropyl-1,4-diazabutadiene, C8H16N2"}, "face": "CoSi(100)", "about": "Part of a network of reactions for the thermal atomic layer deposition of CoSi on itself. The slab was cut from the crystal at rev-vdW-DF2's lattice (a = 4.419 Å), and is 7.5 Å thick, with its lowest 50% of atoms held and Co and Si outermost. In rev-vdW-DF2 it had the lowest surface energy, by only 1 to 3%, of 29 endings of 6 low-index faces that aren't polar, each in its smallest cell, at chemical potentials midway between those of the film's equilibria with its two neighbouring solids. In rev-vdW-DF2's tests of this slab with Cl, CO and an adatom, a finer k-mesh than the energies' moved an energy of adsorption by up to 0.008 eV (0.5%), a wider cell (where the site was the same) by 0.005 eV (0.3%), and more held layers by 0.01 eV (0.7%), where the percentages are of those energies' mean size. The clean slab has no moment in rev-vdW-DF2, but r²SCAN+rVV10 has a magnetic state that is 20 meV an atom lower, which isn't used.", "method": "Plane-wave PAW DFT in our DFT code. rev-vdW-DF2 made the structures and vibrations, from starts that learned potentials proposed, and r²SCAN+rVV10, optB88-vdW and RPBE are single points on those structures. optB88-vdW is close kin to rev-vdW-DF2, so their agreement shows little. RPBE has no dispersion, so it binds large fragments too weakly, to the slab and to each other. A star marks what is adsorbed. Energies are electronic, with no zero-point energy unless they say so. PET-MAD ran with D3 dispersion. The slab is Co64Si64, with its lowest 64 atoms held, in a cell of 1.56 nm² by 25 Å, with a dipole correction. Its k-mesh is 2×2 shifted for structures and 2×2 shifted for energies, which are extrapolated from a Gaussian smearing of 0.2 eV. Each energy had a search for lower electronic states. rev-vdW-DF2's also tested for a magnet, and the other methods have spin only where it found one. In a bond or a structure the slab's atoms are marked (s) and the layer's (l), and z is from the slab's highest atom under the layer alone. Atoms count as bonded within 1.22 times the sum of their covalent radii plus 0.1 Å, and hollows of different stacking aren't told apart. Wavenumbers are with the slab held still, so by the reduced mass the stretch of a bond to one of its atoms is too low, by up to about half where that atom is much the lighter. The layer is held still too, so the stretch of a heavy atom's bond to one of its light atoms can be several times too low. The layer's copies are spectators, and whatever the equation names is added to them. Every structure has that same count, which stay whole on the slab but are arranged anew, and its energy is taken against the layer alone, as its own search arranged it, which needn't be the lowest way. What is added can squeeze the spectators into the rest of a small cell, which can cost more than on a wide face at this coverage. Only a metal atom that is added, bare or in a complex, may bond to spectators, and not if one of its ligands is their like. Any other bond to one counts as another species, and so as another step. Whether such a layer would form, or last at a process's temperature, isn't tested here.", "the_layer_alone_in_rev-vdW-DF2": {"copies_by_their_bonds": {"C to 1 Co; C to 1 Co and 1 Si; N to 1 Co and 1 Si; N to 1 Si": 1}}, "known_errors": ["Against 9 binding energies of H, O and small molecules on Ru, Rh and Ir, derived from measurements, the mean absolute error was 0.33 eV (29% of the mean size) in rev-vdW-DF2, 0.49 (43%) in r²SCAN+rVV10, 0.33 (29%) in optB88-vdW and 0.29 (25%) in RPBE. In rev-vdW-DF2, all of them were too strong. RPBE's error is mostly that of NH₃ and two alkanes, which it binds too weakly or not at all. In rev-vdW-DF2, 7 differences between them of over 0.2 eV (0.61 on average) were 25% off, and 100% had the right sign. So rev-vdW-DF2 missed our pass mark (0.2 eV and 25%, with differences under 50% off and 85% right in sign). Trends between faces are barely tested. No measured case had a halogen, a precursor or a large ligand, or was on Mo or a compound.", "That check is of clean faces. Among spectators only two values were checked, water's binding among O on Ru and CO's barrier to burning among O on Rh (with 0.44 of a layer, against the measured 0.5), and the mean absolute error was 0.18 eV (20% of the mean size) in rev-vdW-DF2, 0.33 (37%) in r²SCAN+rVV10, 0.18 (21%) in optB88-vdW and 0.27 (30%) in RPBE. These are too few for a pass.", "A lower arrangement may exist. A fragment that is no step's reactant has seldom had such a start.", "Of 161 random states and tops on covered faces, a search twice as long from another seed found one lower by over 0.1 eV for 29 (18%), by 1.12 eV at most, and only a higher one for 25. It found one for 1 of the 2 that had none.", "In 14 random cases with no spin in the narrower cells, VASP's r²SCAN+rVV10 gave the saddles' heights over their two ends within 0.008 eV of this program's on average (1.0% of their mean size), and 0.04 eV at worst."], "search": "The learned potential PET-MAD relaxed 72 starts, and then 32 changes to the lowest. Some were set aside, as it broke up (3 starts). Another learned potential relaxed the lowest again. DFT relaxed 4 of the proposed structures.", "reaction": "SiH4(g) + HCl(g) → SiH2Cl* + 1.5 H2(g)", "its_energy_eV": {"covered": {"rev-vdW-DF2": -2.43, "r²SCAN+rVV10": -2.73, "optB88-vdW": -2.27, "RPBE": -1.37, "range": "1.36 eV, 62% of their mean size (0.46 eV without RPBE)", "signs": "agree"}, "clean": {"rev-vdW-DF2": -2.28, "r²SCAN+rVV10": -2.54, "optB88-vdW": -2.12, "RPBE": -1.39}}, "rise_from_the_clean_face_eV": {"rev-vdW-DF2": -0.14, "r²SCAN+rVV10": -0.19, "optB88-vdW": -0.15, "RPBE": 0.01, "range": "0.20 eV, 163% of their mean size (0.05 eV without RPBE)", "signs": "too near zero to tell"}, "in_rev-vdW-DF2": {"bonded": "Si to 2 Co and 3 Si; H to 1 Co; Cl to 1 Co", "bonded_on_the_clean_face": "Si to 2 Co and 2 Si; H to 1 Co; Cl to 1 Co", "bonds_to_the_slab_Å": {"Si1–Co(s)": [2.25, 2.25], "Si1–Si(s)": [2.69, 2.85, 2.89], "H3–Co(s)": [1.56], "Cl4–Co(s)": [2.49]}, "own_bonds_Å": {"Si1–H2": 1.5, "Si1–H3": 1.84, "Si1–Cl4": 2.25}, "bader_charge_e": -0.1, "bader_charges_e": {"Si1": 1.54, "H2": -0.63, "H3": -0.33, "Cl4": -0.68}, "work_function_eV": {"the_layer_alone": 3.91, "with_it": 3.98}, "wavenumbers_cm-1": "80 96 152 232 294 353 485 518 692 755 1698 2104", "moment_of_the_cell_μB": {"the_layer_alone": 0.19, "with_it": 0}, "to_the_nearest_spectators_Å": ["H3–H(l) 2.39"], "structure_Å": "Si1 0.00 0.00 1.28; H2 0.43 0.93 2.37; H3 -1.80 0.28 1.58; Cl4 0.72 -1.89 2.27; Co(s) 0.60 -0.27 -0.87; Si(s) -0.43 1.98 -0.73; Si(s) -1.06 -1.96 -0.22; Si(s) 2.20 1.32 -0.04; Co(s) -1.85 0.23 0.02; Co(s) 1.08 -2.80 -0.02; H(l) -2.09 2.64 1.76"}, "notes": ["Some of the clean face's values are from a cell of another width."], "notes_on_the_results": {"doubts": ["The layer alone has a moment, but r²SCAN+rVV10 would make the whole slab a magnet. So that method ran without spin, and its energy includes rev-vdW-DF2's change with spin, of -0.00 eV."]}, "run_times": ["a search for a fragment's layers with the learned potential PET-MAD (284 atoms): 8,229 s on 16 vCPUs (AMD EPYC).", "anneals by molecular dynamics, and relaxations with a learned potential, and not DFT (154 atoms): 117 s on one shared H100.", "relaxations with a learned potential, and not DFT, 2 runs (154 to 158 atoms): 2 to 3 s each on one shared H100.", "rev-vdW-DF2 relaxation of a slab in our DFT code, 9 runs (154 to 158 atoms): 193 to 994 s each on 16 vCPUs (AMD EPYC, Intel Xeon).", "rev-vdW-DF2 single point on a slab in our DFT code, with a search for lower electronic states, 5 runs (154 to 158 atoms): 78 to 3,207 s each on 16 vCPUs (AMD EPYC, Intel Xeon).", "a search for a fragment's poses with the learned potential PET-MAD (132 atoms): 242 s on 16 vCPUs (AMD EPYC).", "a search for a fragment's poses among spectators with the learned potential PET-MAD (158 atoms): 577 s on 16 vCPUs (Intel Xeon).", "r²SCAN+rVV10 single point on a slab in our DFT code, with a search for lower electronic states, 2 runs (154 to 158 atoms): 317 to 341 s each on 16 vCPUs (Intel Xeon).", "optB88-vdW single point on a slab in our DFT code, with a search for lower electronic states, 2 runs (154 to 158 atoms): 54 to 1,054 s each on 16 vCPUs (AMD EPYC, Intel Xeon).", "RPBE single point on a slab in our DFT code, with a search for lower electronic states, 2 runs (154 to 158 atoms): 46 to 1,480 s each on 16 vCPUs (AMD EPYC, Intel Xeon).", "rev-vdW-DF2 force constants of an adsorbate by finite differences in our DFT code (158 atoms): 632 s on 16 vCPUs (AMD EPYC)."]}